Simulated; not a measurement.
{"formula": "Cs3Mg2GeBr9", "space_group": "P-3m1", "property": "band gap", "method": {"name": "HSE06, without phonons or spin–orbit coupling, but for the values that name the coupling", "program": "dft", "known_error": "In our tests on 31 oxides and halides of Zn, Cd, Ga, In, Ge, Sn or Sb, HSE06's gap was nearly always narrower than the measured one, by 0.55 eV on average."}, "structure": {"cell": {"a": 7.641, "c": 9.365}, "sites": [["Cs", "1a", 0, 0, 0], ["Cs", "2d", "1/3", "2/3", 0.3351], ["Mg", "2d", "1/3", "2/3", 0.8393], ["Ge", "1b", 0, 0, 0.5], ["Br", "3e", 0.5, 0, 0], ["Br", "6i", 0.1701, 0.8299, 0.6717]], "relaxed_in": "r²SCAN+rVV10", "starting_structure": "a calculated one from the Alexandria database"}, "values": {"band_gap_eV": 3.23, "gap_type": "indirect", "valence_top_at": "H", "conduction_bottom_at": "A", "least_direct_gap_eV": 3.84, "least_direct_gap_at": "A", "band_gap_with_spin_orbit_eV": 3.21}, "ground_state": {"method": "r²SCAN+rVV10", "program": "dft", "energy_above_hull_meV_per_atom": 32, "band_gap_eV": 2.85, "magnetic_order": "none"}, "notes_on_the_results": {"notes": ["The gap with spin–orbit coupling is HSE06's, less the 0.02 eV that the coupling takes from the gap in r²SCAN on this structure."]}, "run_times": {"this_property": ["HSE06 single point with band energies (15 atoms, 18 k-points, bands at 2 k-points): 10 s on 16 vCPUs (AMD EPYC).", "r²SCAN single point, 2 runs (15 atoms): 9 s (18 k-points) and 13 s (100 k-points) on 4 vCPUs (Intel Xeon).", "r²SCAN single point with band energies, 2 runs (15 atoms, 18 k-points): 19 s (bands at 6 k-points) and 39 s (bands at 25 k-points) on 4 vCPUs (Intel Xeon).", "r²SCAN+SOC single point with band energies (15 atoms, 18 k-points, with a search for the band edges over many further k-points): 6 s on 16 vCPUs (AMD EPYC).", "Together these used 9.6 vCPU-minutes.", "Of these, the runs added for a study of the band edges with spin–orbit coupling (methods run: r²SCAN, r²SCAN+SOC) used 6.9 vCPU-minutes.", "A calculation may also rest on runs that weren't added for it."]}}